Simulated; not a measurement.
{"formula": "Co2TiGa", "space_group": "P4/mmm", "property": "electric field gradients and quadrupole couplings", "method": {"name": "r²SCAN", "program": "dft", "known_error": "In our tests on 74 crystals, none a known magnet or with a U, 83 quadrupole couplings lay typically 10% from the measured ones, but small ones can be far off, and in four salts with nearly degenerate d orbitals Fe's Mössbauer splittings were mostly 1.6 to 3 times too large."}, "notes": ["The gradients are for atoms at rest. Vzz is the tensor's principal value of largest size. A coupling is the size of eQVzz/h, for the isotope's tabulated quadrupole moment Q (Stone, IAEA, INDC(NDS)-0833, 2021).", "The gradients are those of the magnetic state, whose order, uneven filling of the orbitals or slight distortion can give a site a gradient or an asymmetry that the structure's symmetry forbids. Where it makes a site's atoms differ, the largest is given. An NQR line leaves out the hyperfine field of that order, which would split it.", "The remaining notes are on the crystal's structure and ground state.", "r²SCAN puts the magnetic metals Cr, Fe and Co too low in energy beside many of their compounds, so one that has been made can seem unstable, most of all where that element is among its competing phases.", "r²SCAN can give a metal moments that are too large, or that the real one lacks, and can choose the wrong order."], "caution": "Some of these results are doubtful; see the notes after them.", "values": {"sites": {"Co": {"Vzz_1e21_V_per_m2": -3.64, "asymmetry": 0.18, "isotope": "59Co", "quadrupole_coupling_size_MHz": 37.0, "highest_NQR_line_MHz": 7.9}, "Ti": {"Vzz_1e21_V_per_m2": -0.8, "asymmetry": 0.0, "isotope": "49Ti", "quadrupole_coupling_size_MHz": 4.8, "highest_NQR_line_MHz": 1.03}, "Ga": {"Vzz_1e21_V_per_m2": 5.7, "asymmetry": 0.0, "Vzz_axis": "along c", "isotope": "69Ga", "quadrupole_coupling_size_MHz": 23.6, "highest_NQR_line_MHz": 11.8}}}, "structure": {"cell": {"a": 4.069, "c": 2.969}, "sites": [["Co", "2e", 0, 0.5, 0.5], ["Ti", "1a", 0, 0, 0], ["Ga", "1c", 0.5, 0.5, 0]], "relaxed_in": "r²SCAN", "starting_structure": "a calculated one from the Open Quantum Materials Database"}, "ground_state": {"method": "r²SCAN", "program": "dft", "energy_above_hull_meV_per_atom": 127, "magnetic_order": "ferromagnetic"}, "notes_on_the_results": {"notes": ["By Löwdin's projections, Ga's p orbital along the axis of Vzz holds 0.78 electrons, and the two across it 1.00 each on average. These counts move charge from anions to cations, so they compare only between sites with like neighbours, and to about 0.03 electron. In our tests such counts followed large changes of a gradient, but not always those of about 10%.", "At Co and Ti, a coarser mesh of k-points may change the gradient by up to a quarter, or by 0.04 × 10²¹ V/m² where it is small.", "The remaining notes are on the crystal's structure and ground state.", "The crystal lies 127 meV per atom above another structure of this formula, a measured one (COD 1525031) in space group Fm-3m."]}, "run_times": {"this_property": ["r²SCAN single point with electric field gradients, 2 runs (4 atoms, spin-polarised): 46 s (7,448 k-points) and 68 s (20,000 k-points) on 16 vCPUs (Intel Xeon).", "r²SCAN single point (4 atoms, 4,096 k-points, spin-polarised): 84 s on 4 vCPUs (Intel Xeon).", "Together these used 36 vCPU-minutes."]}}